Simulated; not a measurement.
{"formula": "Th2Pd2In", "space_group": "P4/mbm", "property": "surface energy and work function", "of": {"face": "(2 0 1)", "termination": "Pd, with Th at 0.30 Å beneath it as cut"}, "method": {"name": "r²SCAN on a slab", "program": "dft", "known_error": "In our r²SCAN tests, work functions were 0.2 eV too low on average and up to 0.7 (37 faces of 16 crystals), and five elements' mean surface energies within 21% of measurement; compounds' are untested."}, "notes": ["The surface stress is rough: in our test on one face of a metal, it went from 0.8 to 1.9 N/m with the mesh and the thickness.", "The cut breaks 13.8 Th–Pd (2.92 to 3.10 Å), 9.2 Th–In (3.49 Å), 6.9 Th–Th (3.86 to 3.93 Å) and 4.6 Pd–In (3.10 Å) bonds per nm², for the two new faces together.", "The slab is bare and stoichiometric. A learned potential (PET-OMat) chose its cut and starting positions, from which r²SCAN relaxed it. A reconstruction may have been missed, and no other thickness was tried.", "The values leave out spin–orbit coupling."], "structure": {"cell": {"a": 7.891, "c": 3.861}, "sites": [["Th", "4g", 0.1759, 0.6759, 0], ["Pd", "4h", 0.3719, 0.8719, 0.5], ["In", "2b", 0, 0, 0.5]], "relaxed_in": "r²SCAN", "starting_structure": "a calculated one from the Open Quantum Materials Database", "slab": {"atoms": 40, "thickness_A": 11.0, "surface_cell": {"a": 7.89, "b": 11.04, "gamma": 90.0}}}, "values": {"surface_energy_J_per_m2": 1.19, "work_function_eV": 3.41, "tensile_surface_stress_averaged_over_directions_N_per_m": 1.5, "outer_atoms_move_out_from_slab_middle_A": {"Pd": -0.26}}, "ground_state": {"method": "r²SCAN", "program": "dft", "energy_above_hull_meV_per_atom": 0, "magnetic_order": "none"}, "run_times": {"this_property": ["The learned potential PET-OMat, first guess at the structure, which DFT may not use (10 atoms): 8 s on 4 vCPUs (Intel Xeon).", "The learned potential PET-OMat, screening and relaxations of candidate slabs, 3 runs (at most 112 atoms): from 40 s (1 face) to 3.5 min (10 faces) on 16 vCPUs (AMD EPYC), summing to 5.2 min.", "r²SCAN relaxation in a fixed cell, 5 runs (cell with vacuum): from 62 s (20 atoms, 50 k-points, 6 steps) to 3.0 min (30 atoms, 40 k-points, 5 steps) on 16 vCPUs (AMD EPYC), summing to 8.7 min.", "r²SCAN single point, 9 runs: from 20 s (10 atoms, 882 k-points) to 1.7 min (40 atoms, 56 k-points, cell with vacuum) on 16 vCPUs (AMD EPYC), summing to 7.9 min.", "Together these used 5.8 vCPU-hours.", "These runs were for 5 cuts of its faces together."]}}